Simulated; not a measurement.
{"formula": "Sc6PtCu5", "space_group": "Cmmm", "property": "optical response and colour of a metal", "method": {"name": "r²SCAN", "program": "dft", "known_error": "In our tests on 21 metals, its reflectance near 633 nm missed the measured one by 4 percentage points in the median, but by 19 to 28 in copper, TiN and AuAl₂, and in an earlier test by 38 in VN."}, "notes": ["The spectrum is that of independent particles, without local fields or spin–orbit coupling. The free electrons' damping isn't calculated, but taken as 0.1 eV. The transitions between bands are smeared by 0.1 eV, and their lifetimes, which would smooth peaks and dips, are left out.", "A reflectance is a flat surface's at normal incidence, and the colour is that of its mirror reflection in daylight. They and ε are means over polarisations. The film is free-standing and has that mean ε, and the sunlight is AM1.5G. The sphere is far smaller than the wavelength, and a value for a range is a mean over photon energy. The dip is the lowest clear local minimum from 390 to 750 nm, and its place is only rough.", "r²SCAN puts the filled d bands of Cu too high, so any transitions from them begin too low, in a true metal by some tenths of an eV.", "The lowest plasmon is taken as the first energy at which ε₁ rises through zero with an ε₂ under 2, or under 5 if that zero is sharp. The strongest peak of energy loss can lie far higher. Over 8 eV ε₁ often grazes zero, so the plasmon can be many eV wide, and another zero could have counted. Its energy hasn't been tested against measurement."], "values": {"unscreened_plasma_energy_of_free_electrons_eV": 4.25, "least_unscreened_plasma_energy_over_polarisations_eV": 3.92, "polarisation_of_plasmon_and_onset": "along c", "lowest_plasmon_eV": 12.99, "interband_onset_eV": null, "reflectance_percent": {"450 nm": 27, "550 nm": 40, "633 nm": 52, "650 nm": 54}, "permittivity_at_633_nm": {"ε1": -4.1, "ε2": 7.5}, "dip_in_reflectance": {"wavelength_nm": 460, "reflectance_percent": 26}, "interband_ε2": {"0.5 eV": 88, "0.75 eV": 33, "1 eV": 15, "1.25 eV": 11, "1.5 eV": 7.9, "2 eV": 7.0, "3 eV": 6.9, "5 eV": 9.4}, "plasmonic_quality_−ε1/ε2_at_633_nm": 0.55, "colour_CIELAB": {"L*": 70, "a*": 7, "b*": 18, "C*": 20}, "sunlight_absorbed_by_an_opaque_piece_percent": 40, "daylight_through_a_10_nm_film_percent": 54, "width_of_hyperbolic_range_eV": 0.0, "absorption_of_a_small_sphere_in_water_um2_per_um3": {"400 to 700 nm": 28, "700 to 1350 nm": 8.1}, "mean_interband_ε2_from_800_to_2500_nm": 24}, "structure": {"cell": {"a": 4.577, "b": 13.761, "c": 6.505}, "sites": [["Sc", "4k", 0, 0, 0.2504], ["Sc", "8n", 0, 0.3328, 0.2509], ["Pt", "2b", 0.5, 0, 0], ["Cu", "2c", 0.5, 0, 0.5], ["Cu", "4i", 0, 0.1678, 0], ["Cu", "4j", 0, 0.1632, 0.5]], "relaxed_in": "r²SCAN", "starting_structure": "a calculated one from the Alexandria database"}, "ground_state": {"method": "r²SCAN", "program": "dft", "energy_above_hull_meV_per_atom": 0, "magnetic_order": "none"}, "notes_on_the_results": {"notes": ["The free electrons' plasma energy is 4.25 eV (4.1 along a, 3.9 along b and 4.7 along c). The plasmon is given for light polarised along c, where the crystal conducts best. That polarisation's ε₁ first rises through zero at 2.42 eV, but with an ε₂ of 5.4 that is too damped to count as a plasmon. The lowest zero that is sharp, or has little loss, is the plasmon at 12.99 eV.", "Up to 8 eV, the mean ε₂ of the transitions between bands has a local peak of 11 at 5.4 eV. For light polarised along c, the ε₂ of the transitions between bands is already over 1 at 0.3 eV, the lowest energy that is looked at, so no onset is given. A clear window, in which it stays under 1 just above the plasmon, is looked for only where the plasmon lies under 5 eV.", "Between 0.5 and 5 eV, a small sphere of it in water absorbs with its most prominent peak at 2.28 eV, where its cross-section for each volume is 35 μm² per μm³ and ε is −1.3 + 6.0i. The sphere's plasmon needs ε₁ near −3.5 and a small ε₂."]}, "run_times": {"this_property": ["r²SCAN single point with independent-particle optics (12 atoms, 320 k-points, 80-point k-mesh for the optics, 187 bands, k·p interpolation between the k-points): 3.7 min on 4 vCPUs (Intel Xeon)."]}}